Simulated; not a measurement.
{"formula": "CsTlOsCl6", "space_group": "C2", "property": "relaxed structure and formation energy", "method": {"name": "r²SCAN+rVV10", "program": "dft"}, "notes": ["A learned potential took the relaxation's first steps, and DFT finished it. No distortion of lower symmetry was looked for, except any that an order of spins or orbitals brings, so the crystal may be unstable against one.", "The values with spin–orbit coupling rest on a further run, with no atom moved and the spins started along c. All the others leave it out.", "The hull is built from a list of measured and predicted phases of these elements, in the same method. Most of those were relaxed by a learned potential and then loosely by DFT, which in a few left the potential's cell as it was.", "In our tests the cohesive energies of 22 transition metals missed by 0.4 eV per atom on average, and a compound carries its elements' errors in proportion.", "Without spin–orbit coupling, which lowers free atoms of Tl, Pb, Bi and Po, the cohesive energy is too high.", "A label such as Cl1 counts that element's sites, in the structure's order.", "The formation energy is relative to bcc Cs, hcp Tl, hcp Os and Cl₂ molecules.", "Our list of phases has no other structure of this formula, so none was compared.", "Its gap is called direct or indirect in the zone of the magnetic cell, which is twice as large as the crystal's primitive cell and folds its bands.", "Without a U, the gap in r²SCAN+rVV10 of a compound with moments on an open d shell can be several times too narrow.", "The magnetic orders were compared without spin–orbit coupling, which is strong on Os, and can change which is lowest.", "r²SCAN+rVV10 can choose the wrong magnetic order, or give one to a crystal that really has none."], "caution": "Some of these results are doubtful; see the notes after them.", "structure": {"cell": {"a": 6.867, "b": 13.679, "c": 6.578, "beta": 94.08}, "sites": [["Cs", "2a", 0, 0, 0], ["Tl", "2b", 0, 0.3512, 0.5], ["Os", "2b", 0, 0.6711, 0.5], ["Cl", "4c", 0.1018, 0.5507, 0.2801], ["Cl", "4c", 0.1041, 0.7915, 0.28], ["Cl", "4c", 0.1927, 0.1728, 0.3189]], "relaxed_in": "r²SCAN+rVV10", "before_relaxation": {"source": "a calculated one from the Alexandria database", "space_group": "P312", "cell": {"a": 7.529, "c": 6.909}, "sites": [["Cs", "1a", 0, 0, 0], ["Tl", "1d", "1/3", "2/3", 0.5], ["Os", "1f", "2/3", "1/3", 0.5], ["Cl", "6l", 0.4121, 0.0778, 0.6971]]}}, "values": {"formation_energy_eV_per_atom": -1.149, "energy_above_hull_meV_per_atom": 131, "cohesive_energy_eV_per_atom": 3.33, "band_gap_eV": 0.39, "gap_is_direct": false, "least_direct_gap_eV": 0.43, "density_g_per_cm3": 3.99, "volume_Å3_per_atom": 34.24, "magnetic_order": "antiferromagnetic", "kind_of_order_is_decided_in_this_method": true, "net_moment_μB_per_formula_unit": 0.0, "formation_energy_with_spin_orbit_eV_per_atom": -1.141, "band_gap_with_spin_orbit_eV": 0.34, "dimensions_of_bonding": 3, "is_polar": true, "nearest_neighbours_Å": {"Os–Cl": 2.33, "Tl–Cl": 3.06, "Cs–Cl": 3.37}, "neighbours": {"Cs": "6 Cl (2 at 3.37, 2 at 3.44 and 2 at 3.47 Å)", "Tl": "6 Cl (2 at 3.06, 2 at 3.10 and 2 at 3.19 Å)", "Os": "6 Cl (2 at 2.33, 2 at 2.34 and 2 at 2.35 Å) [OsCl₆ octahedron]", "Cl1": "1 Os at 2.33 Å, 1 Tl at 3.19 Å and 1 Cs at 3.47 Å", "Cl2": "1 Os at 2.34 Å, 1 Tl at 3.10 Å and 1 Cs at 3.44 Å", "Cl3": "1 Os at 2.35 Å, 1 Tl at 3.06 Å and 1 Cs at 3.37 Å"}, "lowest_mixture_of_other_formulas": [{"formula": "Cs2OsCl6", "space_group": "I4/mmm", "share_of_atoms": 0.5, "formation_energy_eV_per_atom": -1.555, "structure_is_by_analogy": true}, {"formula": "Tl2OsCl6", "space_group": "I4/mmm", "share_of_atoms": 0.5, "formation_energy_eV_per_atom": -1.005, "structure_is_by_analogy": true}], "energy_above_that_mixture_meV_per_atom": 131}, "notes_on_the_results": {"notes": ["The crystal's relaxation began in space group P312 with 9 atoms in the primitive cell, and didn't keep that symmetry.", "Through its 6 Cl, Tl shares edges with 3 Os. Through its 6 Cl, Os shares edges with 3 Tl. That count leaves out Cs.", "Spin–orbit coupling changes the gap by at most a third, and on average narrows the direct gaps by under a third of the least one, so the bands are taken not to be inverted by it."], "on_the_method": {"known_error": "On compounds with a large volume per atom in our tests, it missed measured formation enthalpies by 0.06 eV per atom and volumes by 1.7% on average. Its competing phases and elements may have used any of our builds. Put on one zero, their energies agreed within 0.13 meV per atom in nine of ten, but about one magnetic run in fifty ended in another state."}}, "run_times": {"relaxation_and_ground_state": ["The learned potential PET-MAD, first guess at the structure, which DFT may not use (9 atoms): 20 s on 4 vCPUs (AMD EPYC).", "r²SCAN+rVV10 single point, 4 runs (9 atoms): from 13 s (80 k-points, light settings) to 46 s (4×4×4 k-mesh, spin-polarised, light settings) on 4 vCPUs (Intel Xeon), summing to 2.0 min.", "r²SCAN+rVV10 single point, 4 runs (spin-polarised, light settings): from 12 s (18 atoms, 48 k-points) to 82 s (36 atoms, 32 k-points) on 16 vCPUs (Intel Xeon), summing to 2.2 min.", "r²SCAN+rVV10 relaxation, 10 runs (spin-polarised): from 10 s (9 atoms, 150 k-points, 4 steps) to 1.9 min (18 atoms, 32 k-points, 10 steps) on 16 vCPUs, summing to 7.7 min.", "r²SCAN+rVV10 single point, 4 runs (9 atoms, spin-polarised, light settings): from 31 s (4×4×4 k-mesh) to 46 s (96 k-points) on 4 vCPUs (Intel Xeon), summing to 2.6 min.", "r²SCAN+rVV10 single point (18 atoms, 48 k-points, spin-polarised, light settings): 8 s on 16 vCPUs (AMD EPYC).", "r²SCAN+rVV10 single point with band energies, 3 runs (18 atoms, spin-polarised): from 14 s (24 k-points, bands at 10 k-points) to 41 s (75 k-points, bands at 66 k-points) on 16 vCPUs (Intel Xeon), summing to 85 s.", "r²SCAN+rVV10+SOC single point with band energies, 2 runs (18 atoms, 24 k-points): 44 s (bands at 10 k-points) and 60 s (with a search for the band edges over many further k-points) on 16 vCPUs (Intel Xeon).", "Together these used 3.8 vCPU-hours."]}}